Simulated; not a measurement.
{"formula": "MnTeSe4", "space_group": "C2/m", "property": "one free layer's structure and bands, and the energy to peel it off the crystal", "method": {"name": "r²SCAN+rVV10", "program": "dft", "known_error": "Layers with moments or a Hubbard U are all but untested against measurement, and in our tests of r²SCAN+rVV10 on others its exfoliation energies lay within the wide scatter of measurements for three crystals and 35% under the one measurement for a fourth, and of gapless layers only graphene has been compared, whose work function it put 0.3 eV too low."}, "notes": ["The layer's values leave out spin–orbit coupling.", "The free layer keeps the order of spins that it has within the crystal, and no other was tried.", "r²SCAN can give a metal moments that the real one lacks, so the layer's may be false, and so may the bands that it has with them.", "The shortest contact between the crystal's layers is Se–Se.", "The layer was relaxed with about 14 Å of vacuum between its images, keeping its symmetry, and wasn't tested for distortions or unstable vibrations. Its cell is converged to about 0.3% by its stress, with any steps made between relaxations in fixed cells.", "The space group and the ground state are the bulk crystal's, as are the sizes of the errors in the later notes, though their warnings about the method hold for the layer too.", "The remaining notes are on the crystal's structure and ground state.", "Without a U, r²SCAN+rVV10 can turn an insulating sulfide or selenide with moments into a metal, as r²SCAN did GaV₄S₈ in our tests, though most such metals had no gap in HSE06 either.", "r²SCAN+rVV10 can give a metal moments that are too large, or that the real one lacks, and can choose the wrong order."], "caution": "Some of these results are doubtful; see the notes after them.", "values": {"exfoliation_energy_meV_per_Å2": 20.5, "exfoliation_energy_meV_per_atom": 84, "exfoliation_energy_from_a_better_stacking_meV_per_Å2": 20.8, "layer_band_gap_eV": 0.0, "layer_work_function_eV": 5.28, "layer_magnetic_order": "ferromagnetic", "layer_net_moment_μB_per_formula_unit": 3.0, "layer_thickness_between_outermost_nuclei_Å": 3.15, "layer_strain_when_freed_percent": {"least": -0.8, "greatest": -0.5}, "layer_spacing_in_the_crystal_Å": 5.93, "shortest_contact_between_layers_Å": 3.45}, "structure": {"free_layer": {"layer_group_in_its_standard_setting": "p2/m11", "cell": {"a": 3.718, "b": 6.514, "gamma": 90.0}, "columns": ["element", "x", "y", "height_Å", "moment_within_its_sphere_μB"], "atoms": [["Mn", 0.0, 0.0, 0.0, 3.3], ["Te", 0.5, 0.5, 0.0, 0.03], ["Se", 0.0, 0.2993, -1.573, -0.06], ["Se", 0.5, 0.8611, -1.455, -0.12], ["Se", 0.5, 0.1389, 1.455, -0.12], ["Se", 0.0, 0.7007, 1.573, -0.06]], "relaxed_in": "r²SCAN+rVV10"}, "bulk_crystal": {"cell": {"a": 13.494, "b": 3.736, "c": 6.57, "beta": 118.49}, "sites": [["Mn", "2a", 0, 0, 0], ["Te", "2d", 0, 0.5, 0.5], ["Se", "4i", 0.1319, 0, 0.8286], ["Se", "4i", 0.377, 0, 0.7373]], "relaxed_in": "r²SCAN+rVV10", "starting_structure": "a calculated one from the Alexandria database"}}, "ground_state": {"method": "r²SCAN+rVV10", "program": "dft", "energy_above_hull_meV_per_atom": 50, "magnetic_order": "ferromagnetic"}, "notes_on_the_results": {"notes": ["By an estimate from runs of rigid layers, the crystal would gain 0.3 meV/Å² by sliding its layers to another stacking.", "The layer's bands touch or nearly do, so in this method any gap is under 0.05 eV."]}, "run_times": {"this_property": ["r²SCAN+rVV10 single point, 11 runs (6 atoms, spin-polarised): from 13 s (135 k-points, cell with vacuum) to 73 s (1,485 k-points) on 16 vCPUs (AMD EPYC), summing to 9.7 min.", "r²SCAN+rVV10 relaxation in a fixed cell, 4 runs (6 atoms, 135 k-points, spin-polarised, cell with vacuum): from 17 s (4 steps) to 44 s (5 steps) on 16 vCPUs, summing to 98 s.", "r²SCAN+rVV10 single point with band energies, 4 runs (6 atoms, 135 k-points, spin-polarised, cell with vacuum): from 16 s (bands at 21 k-points) to 32 s (bands at 180 k-points) on 16 vCPUs (AMD EPYC), summing to 96 s.", "Together these used 3.4 vCPU-hours."]}}